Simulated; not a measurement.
{"formula": "Bi4CoS7", "space_group": "C2/m", "property": "band gap and magnetic moments under pressure", "method": {"name": "r²SCAN, from cells of slightly less and more volume with the shape and atoms relaxed, at 0 K", "program": "dft", "known_error": "In our tests of r²SCAN on nine mostly stiff crystals without moments, the gap's dE/d ln V was on average 1.0 eV from the measured one and its dE/dP 7 meV per GPa, though a soft crystal's error per GPa can be many times that, and those tests say nothing of a magnet's slopes."}, "notes": ["The values leave out spin–orbit coupling.", "The remaining notes are on the crystal's structure and ground state.", "The ground state's two gaps alone don't show whether spin–orbit coupling has inverted the bands.", "r²SCAN's large moments can open a gap in a chalcogenide or pnictide of Fe, Co or Ni that is really a metal, as FeSe is, though a real gap may also be over twice as wide.", "r²SCAN can choose the wrong magnetic order, or give one to a crystal that really has none."], "structure": {"cell": {"a": 12.672, "b": 3.971, "c": 11.954, "beta": 104.19}, "sites": [["Bi", "4i", 0.1202, 0, 0.422], ["Bi", "4i", 0.3199, 0, 0.1579], ["Co", "2a", 0, 0, 0], ["S", "2d", 0, 0.5, 0.5], ["S", "4i", 0.0291, 0, 0.8125], ["S", "4i", 0.2517, 0, 0.6389], ["S", "4i", 0.3561, 0, 0.9522]], "relaxed_in": "r²SCAN", "starting_structure": "a guess, made by putting other elements into another crystal's structure, and relaxing or resizing it with learned potentials"}, "values": {"gap_slope_with_pressure_meV_per_GPa": null, "gap_slope_with_log_volume_eV": null, "least_direct_gap_slope_with_log_volume_eV": null, "log_moment_slope_with_log_volume": null, "hydrostatic_bulk_modulus_GPa": null}, "ground_state": {"method": "r²SCAN", "program": "dft", "energy_above_hull_meV_per_atom": 47, "band_gap_eV": 0.94, "band_gap_with_spin_orbit_eV": 0.45, "magnetic_order": "antiferromagnetic"}, "notes_on_the_results": {"notes": ["Under pressure the cell's shape doesn't follow smoothly, so the numbers that follow may be far off, and don't count as results. With 2% less and more volume (steps of 0.02 in ln V), and the shape and atoms relaxed, in the same magnetic order, the pressure changes by +0.91 and −0.81 GPa, which is a bulk modulus of 42.9 GPa. Each 1% of volume changes a by 0.09%, b by 0.25% and c by 0.54%, and the angles too. The r²SCAN gap changes by +33 meV when squeezed and by +56 meV when stretched. Those make no single slope. The squeezed side alone gives a dE/d ln V of −1.67 eV and the stretched side 2.78, and neither counts as a result. The least direct gap changes by +30 meV when squeezed and by +46 meV when stretched. Those make no single slope. The squeezed side alone gives a dE/d ln V of −1.48 eV and the stretched side 2.30, and neither counts as a result. The integral of the spin density's size, which is 0.25 μB per atom, changes by +0.20% when squeezed and by +0.16% when stretched, so d ln m/d ln V is −0.01."]}, "run_times": {"this_property": ["r²SCAN relaxation in a fixed cell, 9 runs (24 atoms, 72 k-points, spin-polarised): from 48 s (5 steps) to 89 s (6 steps) on 16 vCPUs (AMD EPYC), summing to 10 min.", "r²SCAN single point with band energies, 3 runs (24 atoms, 72 k-points, bands at 53 k-points, spin-polarised): 51 to 73 s each on 16 vCPUs (AMD EPYC), summing to 2.9 min.", "Together these used 3.5 vCPU-hours."]}}